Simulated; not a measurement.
{"formula": "Rh2TaAl", "space_group": "I4/mmm", "property": "electric field gradients and quadrupole couplings", "method": {"name": "r²SCAN", "program": "dft", "known_error": "In our tests on 74 crystals, 83 quadrupole couplings of various elements lay typically 10% from the measured ones, and within 25% four times in five, though small ones can be far off."}, "notes": ["The gradients are for atoms at rest. Vzz is the tensor's principal value of largest size. A coupling is the size of eQVzz/h, for the isotope's tabulated quadrupole moment Q (Stone, IAEA, INDC(NDS)-0833, 2021).", "Spin–orbit coupling is left out, which can move the gradients at and beside Ta. In our tests it moved some heavy elements' by next to nothing, and Bi's in Bi₂Se₃ by over half."], "caution": "Some of these results are doubtful; see the notes after them.", "structure": {"cell": {"a": 4.051, "c": 7.179}, "sites": [["Rh", "4d", 0, 0.5, 0.25], ["Ta", "2a", 0, 0, 0], ["Al", "2b", 0, 0, 0.5]], "relaxed_in": "r²SCAN", "starting_structure": "a calculated one from the Alexandria database"}, "values": {"sites": {"Rh": {"Vzz_1e21_V_per_m2": -4.11, "asymmetry": 0.0}, "Ta": {"Vzz_1e21_V_per_m2": -1.72, "asymmetry": 0.0, "isotope": "181Ta", "quadrupole_coupling_size_MHz": 132, "highest_NQR_line_MHz": 28.2}, "Al": {"Vzz_1e21_V_per_m2": 0.66, "asymmetry": 0.0, "Vzz_axis": "along c", "isotope": "27Al", "quadrupole_coupling_size_MHz": 2.36, "highest_NQR_line_MHz": 0.707}}}, "ground_state": {"method": "r²SCAN", "program": "dft", "energy_above_hull_meV_per_atom": 40, "magnetic_order": "none"}, "notes_on_the_results": {"notes": ["By Löwdin's projections, Al's p orbital along the axis of Vzz holds 0.82 electrons, and the two across it 0.83 each on average. These counts move charge from anions to cations, so they compare only between sites with like neighbours, and to about 0.03 electron. In our tests an imbalance of under 0.2 electron followed the gradient poorly.", "At Rh and Ta, a coarser mesh of k-points may change the gradient by up to a quarter, or by 0.04 × 10²¹ V/m² where it is small.", "The remaining notes are on the crystal's structure and ground state.", "The crystal lies 40 meV per atom above another structure of this formula, one from Alexandria in space group P4/mmm."]}, "run_times": {"this_property": ["r²SCAN single point with electric field gradients (4 atoms, 18,000 k-points): 16 s on 16 vCPUs (Intel Xeon).", "r²SCAN single point with electric field gradients (4 atoms, 6,400 k-points): 26 s on 4 vCPUs (Intel Xeon).", "r²SCAN single point (4 atoms, 3,456 k-points): 22 s on 4 vCPUs (Intel Xeon).", "Together these used 7.5 vCPU-minutes."]}}